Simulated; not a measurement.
{"formula": "Pb3Bi2S6", "space_group": "Cmcm", "property": "the elastic constants, and the bulk, shear and Young's moduli", "method": {"name": "small strains, starting from the crystal as relaxed in rev-vdW-DF2", "program": "VASP 6.6.1", "run_in": "rev-vdW-DF2", "as_run": ["VASP strained the relaxed crystal, in rev-vdW-DF2."], "in_general": "The cell is strained slightly along each independent direction, its atoms are relaxed, and the elastic constants are read from the stresses, in the ground state's own method and magnetic order. The moduli are Hill's means for a dense polycrystal at 0 K. They say how a perfect crystal gives at first, and nothing of when it yields or breaks. Our DFT code, VASP or ABINIT gives the forces and stresses, and our own scripts fit the constants to them. Outside our DFT code they also relax the atoms, and they correct VASP's stress for its cutoff.", "caveats": ["The real crystal has Pb and Bi mixed almost equally on two sites. This is an ordered model of it, with Bi on the one that it seems to prefer."]}, "notes": ["VASP strained the relaxed crystal, in rev-vdW-DF2."], "caution": "Some of these results are doubtful; see the notes after them.", "structure": {"cell": {"a": 4.102, "b": 13.488, "c": 20.735}, "sites": [["Pb", "4c", 0, 0.178, 0.25], ["Bi", "8f", 0, 0.0846, 0.6338], ["Pb", "8f", 0, 0.3575, 0.5458], ["S", "4a", 0, 0, 0], ["S", "4c", 0, 0.8256, 0.25], ["S", "8f", 0, 0.275, 0.1024], ["S", "8f", 0, 0.4505, 0.6653]], "relaxed_in": "rev-vdW-DF2", "starting_structure": "a guess, made by exchanging Pb and Bi on two sites of an entry of the Crystallography Open Database"}, "values": {"bulk_modulus_in_GPa": 53, "shear_modulus_in_GPa": 16, "Young's_modulus_in_GPa": 45}, "notes_on_the_results": {"notes": ["Elastic constants in GPa (atoms relaxed under strains of about 1%, x along a and y in the plane of a and b): C₁₁ = 93.7, C₁₂ = 40.9, C₁₃ = 31.5, C₂₂ = 72.2, C₂₃ = 37.9, C₃₃ = 91.1, C₄₄ = 3.4, C₅₅ = 19.2, C₆₆ = 38.9.", "A polycrystal, by Hill's mean: bulk modulus 52.9 GPa, shear modulus 16.5 GPa, Young's modulus 44.7 GPa, Poisson's ratio 0.36. The crystal is so anisotropic that the mean is only a rough guide, since Reuss's and Voigt's bounds put the shear modulus between 10.8 and 22.1 GPa."]}, "run_times": {"this_calculation": ["The learned potential PET-OMat, finite-difference Hessian to precondition DFT's relaxation, 7 runs (22 atoms): 12 to 17 s each on 4 vCPUs (AMD EPYC), summing to 1.8 min.", "VASP, rev-vdW-DF2 relaxation in a fixed cell for the elastic constants, 7 runs (22 atoms, 90 k-points): from 12 min (2 steps) to 31 min (4 steps) on 32 vCPUs (AMD EPYC), summing to 2.5 h.", "VASP, rev-vdW-DF2 single point for the elastic constants (22 atoms, 90 k-points): 6.3 min on 32 vCPUs (AMD EPYC).", "Together these used 82 vCPU-hours."]}}